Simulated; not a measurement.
{"formula": "LaAs3", "space_group": "C2/m", "property": "Bader charges", "method": {"name": "r²SCAN, with Bader's analysis of the density", "program": "our DFT code", "known_error": "In our tests on over 100 crystals, our DFT code's and VASP's mean charges of an element differed by 0.01 e in the median, and by about 0.3 e at most, in perchlorates, where our DFT code's match a calculation with all the electrons."}, "notes": ["Sites are numbered by element in the order of the structure's list, and are given only where an element's atoms differ by 0.05 e or more.", "A Bader charge is not an oxidation state: in a salt it's usually smaller, and in an alloy it also counts how the atoms share the space.", "Our own script averages the atoms' charges, and gives any maximum of the density on a bond between two like atoms of a non-metal or metalloid to those atoms.", "Electrons between the atoms, as in an electride, count as an atom's unless the density has a maximum there."], "structure": {"cell": {"a": 9.477, "b": 7.643, "c": 5.586, "beta": 110.27}, "sites": [["La", "4i", 0.1697, 0, 0.3257], ["As", "4i", 0.4956, 0, 0.7743], ["As", "8j", 0.1309, 0.2129, 0.7876]], "relaxed_in": "r²SCAN", "starting_structure": "a calculated one from the Alexandria database"}, "values": {"mean_charges_e": {"La": 1.61, "As": -0.54}, "charges_of_unlike_sites_e": {"As1": -0.21, "As2": -0.7}, "mean_basin_volumes_Å3": {"La": 22.0, "As": 24.3}}, "ground_state": {"method": "r²SCAN", "program": "our DFT code", "energy_above_hull_meV_per_atom": 92, "magnetic_order": "none"}, "run_times": {"this_property": ["Our DFT code, r²SCAN single point with Bader charges (8 atoms, 490 k-points): 9 s on 16 vCPUs (AMD EPYC)."]}}